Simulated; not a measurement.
{"formula": "Sr2Cu3ZnSb4", "space_group": "P-4m2", "property": "plasma frequency and Fermi velocity", "method": {"name": "r²SCAN", "program": "The DFT code and BoltzTraP2 26.3.1", "known_error": "In our tests on 28 metals, its plasma frequencies missed the measured ones by 13% in the median and were mostly too high, most of all in the magnets Fe and FeSn, at 1.7 and 2.6 times the measured."}, "notes": ["BoltzTraP2 interpolated the bands from 1470 irreducible k-points. The sums over the Fermi surface are at 300 K, without spin–orbit coupling. The plasma frequency is Drude's, unscreened. All electrons are taken to have one mean free path λ, which isn't calculated. Correlations that make electrons heavier are left out."], "structure": {"cell": {"a": 4.613, "c": 10.832}, "sites": [["Sr", "2g", 0, 0.5, 0.2478], ["Cu", "1a", 0, 0, 0], ["Cu", "2g", 0, 0.5, 0.6278], ["Zn", "1b", 0.5, 0.5, 0], ["Sb", "1c", 0.5, 0.5, 0.5], ["Sb", "1d", 0, 0, 0.5], ["Sb", "2g", 0, 0.5, 0.8649]], "relaxed_in": "r²SCAN", "starting_structure": "a calculated one from the Alexandria database"}, "values": {"plasma_frequency_eV": 4.64, "rms_fermi_velocity_1e5_m_per_s": 11.1, "resistivity_times_mean_free_path_1e-16_ohm_m2": 28.7, "lowest_plasma_frequency_eV": 0.71, "highest_plasma_frequency_eV": 5.66, "resistivity_times_mean_free_path_along_best_axis_1e-16_ohm_m2": 19.5, "resistivity_times_mean_free_path_along_worst_axis_1e-16_ohm_m2": 535}, "ground_state": {"method": "r²SCAN", "program": "dft", "energy_above_hull_meV_per_atom": 21, "magnetic_order": "none"}, "notes_on_the_results": {"notes": ["The plasma frequency is 5.66 eV in the ab plane and 0.71 along c, with a root mean square of 4.64. On their own k-mesh, these sums have 0.15 states per eV and atom at the Fermi level.", "The resistivity times λ is 19.5 × 10⁻¹⁶ Ω m² in the ab plane and 535 along c, with a harmonic mean of 28.7."]}, "run_times": {"this_property": ["r²SCAN single point with band energies (10 atoms, 196 k-points, bands at 40 k-points): 28 s on 4 vCPUs (AMD EPYC).", "r²SCAN single point with band energies, 9 runs (10 atoms, 196 k-points): from 17 s (bands at 98 k-points) to 51 s (bands at 735 k-points) on 16 vCPUs (AMD EPYC), summing to 5.4 min.", "BoltzTraP2, band interpolation and Boltzmann transport, 5 runs (10 atoms, 5 bands): from 6 s (228 irreducible k-points) to 15 s (1,470 irreducible k-points) on 4 vCPUs (Intel Xeon), summing to 43 s.", "Together these used 91 vCPU-minutes."]}}